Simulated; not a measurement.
{"material": "amorphous SiO₂/largely crystalline HfO₂ with an oxide layer of 50% Bi and 50% Sc, at 3.6×10¹⁴ cations/cm²", "family": "thinner and thicker dipole layers between amorphous silica and largely crystalline hafnia", "design": {"dopant": "Sc", "codopant": "Bi", "share": 50, "cations": 4}, "added_cations_1e14_per_cm2": {"Bi": 1.81, "Sc": 1.81}, "method": "Learned potentials made this structure. NEP89 quenched the two films, and PET-MAD relaxed them, and then, with every mass set to 25 u, melted the middle of the stack at 5000 K, held it at 3200 K for 4.5 ps, cooled it to 1400 K in 9 ps and then to 100 K, and relaxed it. r²SCAN at 500 eV (PAW, Γ point, dipole correction) then relaxed it for up to 12 steps, towards 0.12 eV/Å. Atoms tagged 0 stayed where the potentials put them, and those tagged 2 moved as one body. The undoped stacks' and crystalline oxides' values were calculated beforehand in the DFT code, with the same PAW files. A threshold shift is the vacuum step of a blank, which is the same stack with a layer of HfO₂, less this stack's. The blank's layer has as many cations as this one. What HSE06 adds to the blank is taken from a blank with eight. No cell was tested for whether bonds still join the silica to the hafnia.", "check_against_measurements": "At this dose the method failed its check. With La, Al and Y, mean shifts from the blank were 0.165 V off, where predicting no shift gives 0.166, though the three came out in the measured order. From the stack with no layer, which wasn't the check's zero, they were 0.05 V off. The measured values were interpolated or scaled from other doses, and the other elements and quantities are unchecked at this one. No measured shift was compared for Bi. Measured with Sc alone, in other stacks: −0.05 V for a whole film of its oxide, with fixed charge taken out (Adachi et al., ECS Transactions 11(4), 157, 2007).", "limits": "There is no silicon channel, gate metal or fixed charge, and the layer was put at the interface by hand. The potentials have no explicit long-range electrostatics. PET-MAD's energies favour large dipoles more than r²SCAN's do, so it probably exaggerates differences between layers. The slab's free faces can set its gap. The melt's height is fixed by an assumed volume for each oxide, which the added thickness mostly repeats.", "note": "This is one small glass. Its step scatters from glass to glass by 0.6 to 1.2 V, depending on the layer, so only the mean of many is a prediction. A state's shares are as the DFT code divides it among the atoms, and another division would give other shares.", "zero_of_the_shifts": "The blank only adds HfO₂ to HfO₂, which should shift nothing, yet its vacuum step lies 0.21 ± 0.05 V from that of the stack with no layer, for an unknown cause. So the zero of these shifts is unsure by about that much, and those from the blank were mostly more negative than the measured ones.", "threshold_shift_of_all_cells_V": {"mean": -0.332, "standard_error": 0.062, "cells": 126, "mean_from_the_stack_with_no_layer": -0.119}, "r2SCAN": {"vacuum_step_hafnia_less_silica_eV": -1.743, "slab_gap_eV": 4.25, "highest_filled_state_shares": {"Si": 0.02, "O": 0.86, "Hf": 0.01, "Sc": 0.0, "Bi": 0.1}, "lowest_empty_state_shares": {"Si": 0.0, "O": 0.38, "Hf": 0.61, "Sc": 0.0, "Bi": 0.0}, "threshold_shift_V": -0.12, "largest_force_left_eV_per_angstrom": 0.093, "dopants": {"Bi": {"effective_coordination_number": 3.21, "oxygen_bond_angstrom": 2.141, "share_of_its_oxygens_on_Si": 0.57, "share_of_its_oxygens_on_Hf": 0.57}, "Sc": {"effective_coordination_number": 4.47, "oxygen_bond_angstrom": 2.032, "share_of_its_oxygens_on_Si": 0.1, "share_of_its_oxygens_on_Hf": 0.9}}, "Si_O_Si_bridges": 43, "oxygens_on_one_Si": 10, "O_O_bonds": 0}, "structure_from_the_learned_potentials": {"cell_angstrom": [10.5, 10.5, 28.0], "elements": "Si O Si O O O O O O Si O O O O Si Si O Si O Si O O O O Si O Si Si O O Si O O Si Si Si O O O Si O Si O O O Si Si Si Si O O O O O O O O O O O Si Si O O Si O O Si O O O O Hf O O O O O O O O O O O Hf Hf Hf O Hf O O O O O Hf Hf O O Hf O Hf O O O Hf O O O O Hf Hf O O Hf O O O O Hf Hf O O Hf Hf O O Hf O O Hf O O O Hf Hf O O O Hf O Hf O Hf O Sc O Sc O O O Bi O Bi O", "tags": "1110101011001010111000011000011000001001101011011110011011100010000111001111212221121112122211122121222212112221222121112112111221111221122122221111111111", "positions_angstrom": [[4.858, 9.638, 11.73], [10.444, 0.958, 10.285], [3.254, 8.596, 14.255], [9.895, 1.526, 6.279], [6.203, 2.24, 12.25], [2.95, 8.216, 5.556], [3.77, 9.013, 12.749], [3.954, 6.67, 8.981], [8.744, 3.498, 12.648], [10.397, 0.792, 11.881], [7.539, 0.433, 5.51], [5.524, 9.154, 5.481], [0.636, 9.99, 12.384], [8.316, 4.594, 7.922], [7.848, 9.974, 11.758], [4.426, 3.384, 8.804], [3.425, 2.735, 12.596], [7.215, 4.57, 9.116], [2.012, 2.495, 10.441], [0.412, 2.685, 6.821], [1.203, 8.597, 7.468], [1.874, 0.763, 8.446], [1.94, 2.366, 6.405], [7.075, 5.984, 9.933], [7.082, 6.155, 11.579], [10.326, 4.081, 6.257], [7.068, 9.426, 5.952], [8.041, 10.284, 8.551], [0.317, 2.795, 8.45], [4.985, 8.842, 10.313], [1.915, 2.968, 11.986], [9.375, 7.399, 7.502], [2.1, 6.208, 7.051], [9.219, 7.242, 5.884], [4.06, 9.236, 6.211], [2.875, 1.327, 7.256], [0.698, 2.038, 12.614], [3.12, 4.274, 8.476], [8.546, 5.795, 5.559], [7.323, 3.371, 11.833], [6.34, 9.934, 12.324], [1.636, 7.568, 6.278], [5.962, 7.092, 12.265], [5.764, 4.244, 8.451], [7.638, 3.425, 10.23], [4.663, 2.132, 11.677], [8.265, 1.59, 6.387], [3.929, 8.278, 9.238], [1.25, 7.475, 10.469], [4.639, 3.05, 10.356], [7.745, 10.069, 10.122], [0.289, 7.352, 5.352], [3.415, 0.221, 6.212], [8.638, 6.13, 12.0], [2.488, 8.469, 10.037], [9.588, 9.929, 8.215], [6.473, 4.717, 12.155], [4.288, 0.617, 11.35], [8.656, 8.771, 12.442], [7.849, 1.303, 7.966], [10.303, 8.498, 8.265], [2.657, 5.803, 8.525], [1.536, 6.064, 9.674], [7.112, 9.356, 7.584], [8.732, 4.411, 6.378], [4.313, 8.902, 7.762], [8.168, 8.371, 5.35], [1.032, 1.739, 9.414], [3.227, 6.97, 14.254], [10.42, 8.113, 9.812], [4.19, 2.051, 7.902], [7.878, 3.098, 5.886], [0.793, 9.505, 16.583], [7.887, 5.923, 18.985], [0.787, 5.873, 19.032], [8.78, 0.787, 12.23], [0.887, 4.246, 22.649], [0.838, 7.566, 16.934], [4.389, 4.246, 22.649], [0.888, 9.495, 22.65], [9.64, 1.836, 20.64], [1.692, 9.052, 14.683], [1.463, 4.489, 12.117], [7.888, 9.494, 22.649], [6.365, 1.799, 18.439], [10.282, 5.385, 12.796], [6.0, 7.102, 18.501], [4.39, 9.494, 22.649], [4.557, 4.603, 16.439], [6.139, 9.812, 20.829], [6.137, 1.839, 20.64], [9.64, 9.811, 20.829], [2.496, 0.152, 17.049], [4.492, 0.875, 18.869], [10.299, 8.614, 13.54], [2.638, 8.344, 22.22], [4.385, 7.054, 22.587], [0.85, 7.184, 12.017], [9.64, 3.095, 22.222], [9.574, 9.4, 15.37], [4.389, 5.679, 21.119], [7.891, 4.245, 22.65], [7.891, 7.053, 22.59], [4.39, 1.805, 22.596], [9.874, 2.018, 18.581], [2.638, 4.564, 20.831], [4.696, 4.564, 14.55], [6.079, 5.896, 16.843], [9.64, 4.559, 20.827], [6.139, 3.094, 22.223], [9.64, 8.344, 22.22], [8.023, 0.586, 18.945], [0.889, 7.053, 22.593], [4.39, 0.432, 21.124], [2.633, 7.09, 20.636], [4.322, 5.617, 18.936], [0.89, 1.804, 22.595], [9.803, 0.973, 16.883], [9.687, 7.1, 18.412], [8.296, 9.941, 17.14], [2.641, 1.842, 20.641], [1.052, 3.166, 18.469], [7.724, 4.636, 17.187], [2.639, 3.096, 22.224], [2.588, 5.368, 16.641], [0.858, 0.641, 19.076], [2.432, 4.834, 18.533], [6.14, 4.562, 20.831], [6.14, 7.087, 20.637], [2.568, 1.588, 18.479], [5.96, 3.333, 17.235], [7.601, 8.169, 17.743], [4.282, 9.221, 15.299], [7.89, 0.429, 21.122], [0.888, 5.681, 21.12], [8.018, 3.777, 15.482], [4.731, 8.479, 18.208], [7.889, 1.803, 22.592], [0.89, 0.432, 21.123], [9.49, 5.681, 16.944], [7.891, 5.678, 21.12], [9.642, 7.087, 20.638], [6.139, 8.344, 22.219], [2.64, 9.816, 20.832], [0.701, 5.847, 15.846], [9.903, 9.114, 18.112], [4.523, 9.962, 17.042], [10.364, 6.739, 14.271], [3.46, 3.211, 17.699], [0.153, 4.256, 14.539], [4.256, 5.742, 12.865], [8.16, 3.107, 18.444], [9.362, 2.588, 14.537], [6.438, 0.402, 16.943]]}, "structure_after_r2SCAN": {"cell_angstrom": [10.5, 10.5, 28.0], "elements": "Si O Si O O O O O O Si O O O O Si Si O Si O Si O O O O Si O Si Si O O Si O O Si Si Si O O O Si O Si O O O Si Si Si Si O O O O O O O O O O O Si Si O O Si O O Si O O O O Hf O O O O O O O O O O O Hf Hf Hf O Hf O O O O O Hf Hf O O Hf O Hf O O O Hf O O O O Hf Hf O O Hf O O O O Hf Hf O O Hf Hf O O Hf O O Hf O O O Hf Hf O O O Hf O Hf O Hf O Sc O Sc O O O Bi O Bi O", "tags": "1110101011001010111000011000011000001001101011011110011011100010000111001111212221121112122211122121222212112221222121112112111221111221122122221111111111", "positions_angstrom": [[4.935, 9.601, 11.703], [10.466, 0.949, 10.279], [3.355, 8.507, 14.205], [9.895, 1.526, 6.279], [6.274, 2.209, 12.226], [2.95, 8.216, 5.556], [3.841, 8.984, 12.715], [3.954, 6.67, 8.981], [8.848, 3.444, 12.62], [10.463, 0.739, 11.865], [7.539, 0.433, 5.51], [5.524, 9.154, 5.481], [0.705, 9.934, 12.347], [8.316, 4.594, 7.922], [7.912, 9.932, 11.76], [4.426, 3.384, 8.804], [3.492, 2.653, 12.588], [7.222, 4.551, 9.115], [2.051, 2.477, 10.419], [0.412, 2.685, 6.821], [1.203, 8.597, 7.468], [1.874, 0.763, 8.446], [1.94, 2.366, 6.405], [7.104, 5.952, 9.953], [7.166, 6.123, 11.592], [10.326, 4.081, 6.257], [7.068, 9.426, 5.952], [8.041, 10.284, 8.551], [0.317, 2.795, 8.45], [5.042, 8.793, 10.295], [1.991, 2.919, 11.97], [9.375, 7.399, 7.502], [2.1, 6.208, 7.051], [9.219, 7.242, 5.884], [4.06, 9.236, 6.211], [2.875, 1.327, 7.256], [0.784, 1.976, 12.6], [3.12, 4.274, 8.476], [8.546, 5.795, 5.559], [7.41, 3.33, 11.822], [6.406, 9.884, 12.333], [1.636, 7.568, 6.278], [6.037, 7.041, 12.292], [5.764, 4.244, 8.451], [7.669, 3.398, 10.212], [4.738, 2.094, 11.649], [8.265, 1.59, 6.387], [3.952, 8.271, 9.234], [1.275, 7.476, 10.457], [4.666, 3.049, 10.357], [7.773, 10.056, 10.129], [0.289, 7.352, 5.352], [3.415, 0.221, 6.212], [8.73, 6.105, 11.984], [2.518, 8.47, 10.041], [9.588, 9.929, 8.215], [6.588, 4.68, 12.185], [4.389, 0.581, 11.29], [8.723, 8.728, 12.445], [7.849, 1.303, 7.966], [10.303, 8.498, 8.265], [2.657, 5.803, 8.525], [1.536, 6.061, 9.668], [7.112, 9.356, 7.584], [8.732, 4.411, 6.378], [4.313, 8.902, 7.762], [8.168, 8.371, 5.35], [1.041, 1.741, 9.406], [3.274, 6.883, 14.178], [10.444, 8.118, 9.812], [4.19, 2.051, 7.902], [7.878, 3.098, 5.886], [0.985, 9.437, 16.549], [8.114, 5.806, 18.951], [1.014, 5.779, 18.988], [8.851, 0.739, 12.242], [1.122, 4.148, 22.606], [1.031, 7.483, 16.88], [4.623, 4.149, 22.606], [1.123, 9.398, 22.607], [9.875, 1.739, 20.597], [1.811, 8.995, 14.631], [1.564, 4.446, 12.112], [8.123, 9.396, 22.606], [6.6, 1.69, 18.392], [10.354, 5.31, 12.78], [6.23, 6.991, 18.462], [4.624, 9.397, 22.606], [4.774, 4.52, 16.429], [6.374, 9.714, 20.787], [6.372, 1.741, 20.597], [9.874, 9.714, 20.786], [2.716, 0.063, 17.001], [4.721, 0.772, 18.819], [10.395, 8.538, 13.505], [2.872, 8.247, 22.177], [4.62, 6.957, 22.544], [0.902, 7.155, 12.004], [9.874, 2.997, 22.179], [9.722, 9.297, 15.354], [4.624, 5.582, 21.076], [8.126, 4.148, 22.607], [8.126, 6.955, 22.547], [4.625, 1.707, 22.554], [10.11, 1.902, 18.542], [2.873, 4.466, 20.788], [4.856, 4.509, 14.539], [6.311, 5.802, 16.8], [9.874, 4.461, 20.784], [6.374, 2.997, 22.18], [9.874, 8.246, 22.178], [8.257, 0.478, 18.902], [1.124, 6.955, 22.551], [4.625, 0.335, 21.081], [2.868, 6.993, 20.593], [4.56, 5.523, 18.884], [1.124, 1.706, 22.552], [10.05, 0.86, 16.833], [9.907, 7.001, 18.36], [8.506, 9.817, 17.102], [2.875, 1.744, 20.598], [1.266, 3.062, 18.428], [7.942, 4.536, 17.16], [2.874, 2.999, 22.181], [2.797, 5.284, 16.612], [1.093, 0.535, 19.036], [2.642, 4.734, 18.487], [6.375, 4.464, 20.788], [6.374, 6.99, 20.595], [2.801, 1.485, 18.432], [6.168, 3.242, 17.233], [7.862, 8.032, 17.71], [4.415, 9.072, 15.256], [8.125, 0.332, 21.079], [1.123, 5.584, 21.077], [8.19, 3.659, 15.458], [5.004, 8.396, 18.138], [8.124, 1.705, 22.549], [1.125, 0.334, 21.08], [9.718, 5.563, 16.908], [8.126, 5.581, 21.077], [9.877, 6.99, 20.595], [6.374, 8.247, 22.177], [2.875, 9.718, 20.789], [0.912, 5.779, 15.779], [10.122, 9.024, 18.08], [4.738, 9.871, 16.963], [10.458, 6.656, 14.251], [3.67, 3.114, 17.66], [0.302, 4.167, 14.508], [4.368, 5.652, 12.84], [8.393, 2.984, 18.386], [9.527, 2.487, 14.502], [6.661, 0.301, 16.898]]}, "run_times": ["melt and quench of 2 cells with the learned potential PET-MAD, 64 runs (154 atoms): 2,175 to 4,203 s each on 4 vCPUs (AMD EPYC, Intel Xeon).", "r²SCAN relaxation, 128 runs (154 atoms): 75 to 1,168 s each on 16 vCPUs (AMD EPYC, Intel Xeon).", "HSE06 single point, 4 runs (154 atoms): 345 to 671 s each on 16 vCPUs (AMD EPYC, Intel Xeon)."]}